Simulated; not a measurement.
{"formula": "PtAgAu2", "space_group": "P4/mmm", "property": "optical response and colour of a metal", "method": {"name": "r²SCAN", "program": "dft", "known_error": "In our tests on 21 metals, its reflectance near 633 nm missed the measured one by 4 percentage points in the median, but by 19 to 28 in copper, TiN and AuAl₂, and in an earlier test by 38 in VN."}, "notes": ["The spectrum is that of independent particles, without local fields or spin–orbit coupling. The free electrons' damping isn't calculated, but taken as 0.1 eV. The transitions between bands are smeared by 0.1 eV, and their lifetimes, which would smooth peaks and dips, are left out.", "A reflectance is a flat surface's at normal incidence, and the colour is that of its mirror reflection in daylight. They and ε are means over polarisations. The film is free-standing and has that mean ε, and the sunlight is AM1.5G. The sphere is far smaller than the wavelength, and a value for a range is a mean over photon energy. The dip is the lowest clear local minimum from 390 to 750 nm, and its place is only rough.", "r²SCAN puts the filled d bands of Ag and Au too high, so any transitions from them begin too low, in a true metal by some tenths of an eV.", "The lowest plasmon is taken as the first energy at which ε₁ rises through zero with an ε₂ under 2, or under 5 if that zero is sharp. The strongest peak of energy loss can lie far higher. Over 8 eV ε₁ often grazes zero, so the plasmon can be many eV wide, and another zero could have counted. Its energy hasn't been tested against measurement."], "structure": {"cell": {"a": 4.132, "c": 3.936}, "sites": [["Pt", "1a", 0, 0, 0], ["Ag", "1c", 0.5, 0.5, 0], ["Au", "2e", 0, 0.5, 0.5]], "relaxed_in": "r²SCAN", "starting_structure": "a calculated one from the Alexandria database"}, "values": {"unscreened_plasma_energy_of_free_electrons_eV": 6.77, "least_unscreened_plasma_energy_over_polarisations_eV": 6.71, "polarisation_of_plasmon_and_onset": "none, as they are those of the mean ε", "lowest_plasmon_eV": 22.02, "interband_onset_eV": null, "reflectance_percent": {"450 nm": 51, "550 nm": 55, "633 nm": 61, "650 nm": 62}, "permittivity_at_633_nm": {"ε1": -7.5, "ε2": 15}, "dip_in_reflectance": {"wavelength_nm": 450, "reflectance_percent": 51}, "interband_ε2": {"0.5 eV": 33, "0.75 eV": 26, "1 eV": 19, "1.25 eV": 19, "1.5 eV": 18, "2 eV": 14, "3 eV": 13, "5 eV": 4.9}, "plasmonic_quality_−ε1/ε2_at_633_nm": 0.49, "colour_CIELAB": {"L*": 80, "a*": 3, "b*": 4, "C*": 5}, "sunlight_absorbed_by_an_opaque_piece_percent": 34, "daylight_through_a_10_nm_film_percent": 30, "width_of_hyperbolic_range_eV": 0.0, "absorption_of_a_small_sphere_in_water_um2_per_um3": {"400 to 700 nm": 19, "700 to 1350 nm": 5.3}, "mean_interband_ε2_from_800_to_2500_nm": 22}, "ground_state": {"method": "r²SCAN", "program": "dft", "energy_above_hull_meV_per_atom": 25, "magnetic_order": "none"}, "notes_on_the_results": {"notes": ["The free electrons' plasma energy is 6.77 eV (6.7 across c and 6.9 along c). The mean ε₁ first rises through zero at 5.67 eV, but with an ε₂ of 4.4 that is too damped to count as a plasmon. With such a loss a zero counts only if its width is under a fifth of its energy, and this one's width is more than that energy. The lowest zero that is sharp, or has little loss, is the plasmon at 22.02 eV.", "The mean ε₂ of the transitions between bands is already over 1 at 0.3 eV, the lowest energy that is looked at, so no onset is given. A clear window, in which it stays under 1 just above the plasmon, is looked for only where the plasmon lies under 5 eV.", "At 633 nm, depending on the polarisation, it reflects 60% across c and 63% along c, a contrast of 3 points.", "The absorption of a small sphere of it in water has no strong, clear peak between 0.5 and 5 eV, but rises to 82 μm² per μm³ by 5 eV. The sphere's plasmon needs ε₁ near −3.5 and a small ε₂.", "From 5.64 eV to 5.78 eV, ε₁ is negative for one polarisation and positive for another. But to count as hyperbolic it has to be larger in size than ε₂ in both, and no such range is 0.05 eV wide. Within that stretch it comes nearest at 5.70 eV, where ε is 0.06 + 4.3i across c and −0.06 + 4.4i along c."]}, "run_times": {"this_property": ["r²SCAN single point with independent-particle optics (4 atoms, 864 k-points, 64 bands, k·p interpolation between the k-points): 52 s on 4 vCPUs (Intel Xeon)."]}}